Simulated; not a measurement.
{"formula": "Hf2Co21B6", "space_group": "Fm-3m", "property": "magnetic ground state among collinear orders", "method": {"name": "r²SCAN", "program": "dft", "known_error": "On metals of V to Ni other than oxides and halides in our tests, it told rightly whether a magnet has a net moment or is an antiferromagnet in 82 of 96, made strong magnets' net moments 14% too large on average, and gave moments to 13 of 22 that have no magnetic order. Its competing phases and elements may have used one too. Put on one zero, their energies agreed within 0.13 meV per atom in nine of ten, but about one magnetic run in fifty ended in another state."}, "notes": ["The moments are spins alone, and a site's is that within a sphere whose radius is about 0.4 of its atom's shortest bond.", "A label such as Co1 counts that element's sites, in the structure's order.", "The values with spin–orbit coupling rest on a further run, with no atom moved and the spins started along c. All the others leave it out.", "Moments that are too large can reverse the polarisation's sign, as they do in iron.", "r²SCAN puts the magnetic metals Cr, Fe and Co too low in energy beside many of their compounds, so one that has been made can seem unstable, most of all where that element is among its competing phases.", "In our tests r²SCAN made most magnetic metals' net moments too large, a few by over half. A weak moment can be several times too large, and even a large one may not be real."], "caution": "Some of these results are doubtful; see the notes after them.", "values": {"magnetic_order": "ferromagnetic", "kind_of_order_is_decided_in_this_method": true, "net_moment_μB_per_formula_unit": 27.54, "magnetisation_T": 1.1, "site_moments_μB": {"Hf": -0.2, "Co1": 2.13, "Co2": 1.07, "Co3": 1.65, "B": -0.09}, "spin_polarisation_at_fermi_level_percent": -61, "with_spin_orbit": {"sizes_of_spin_moments_μB": {"Hf": 0.2, "Co": {"from": 1.02, "to": 2.03}}, "net_spin_moment_μB_per_formula_unit": 26.71}, "without_it_on_the_same_k_points": {"sizes_of_spin_moments_μB": {"Hf": 0.2, "Co": {"from": 1.02, "to": 2.0}}, "net_spin_moment_μB_per_formula_unit": 26.65}, "list_of_orders": [{"order": "parallel spins", "energy_meV_per_magnetic_atom": 0}, {"order": "spins opposed in none of the Co3–Co3 pairs at 2.33 Å, none of the Co2–Co2 pairs at 2.39 Å, all of the Co1–Co3 pairs at 2.56 Å and all of the Co1–Co2 pairs at 4.40 Å", "energy_meV_per_magnetic_atom": 19.8}, {"order": "spins opposed in none of the Co3–Co3 pairs at 2.33 Å, half of the Co2–Co2 pairs at 2.39 Å, half of the Co1–Co3 pairs at 2.56 Å and 1/4 of the Co1–Co2 pairs at 4.40 Å", "energy_meV_per_magnetic_atom": 71}, {"order": "spins opposed in all of the Co3–Co3 pairs at 2.33 Å, 4/7 of the Co2–Co2 pairs at 2.39 Å, half of the Co1–Co3 pairs at 2.56 Å and 1/3 of the Co1–Co2 pairs at 4.40 Å (0.4 to 1.9 μB on only 90% of the Co)", "energy_meV_per_magnetic_atom": 137}]}, "structure": {"cell": {"a": 10.525}, "sites": [["Hf", "8c", 0.25, 0.25, 0.25], ["Co", "4a", 0, 0, 0], ["Co", "32f", 0.3863, 0.3863, 0.3863], ["Co", "48h", 0, 0.1718, 0.1718], ["B", "24e", 0.2704, 0, 0]], "relaxed_in": "r²SCAN", "starting_structure": "a calculated one from the Materials Project"}, "ground_state": {"method": "r²SCAN", "program": "dft", "energy_above_hull_meV_per_atom": 44}, "notes_on_the_results": {"notes": ["By their coarse meshes of k-points, the list's energies can be several meV off.", "The polarisation is averaged over about 0.1 eV, and is negative since it favours the minority spin.", "This is the lowest state found from 11 collinear starts. The list's distances and energies, per Co, are from rougher runs with fewer k-points, on the structure relaxed from parallel spins. With the two compared states relaxed and with the full k-points, the best other state lies 20 meV per Co higher. The list leaves out further states, from +78 up."]}}